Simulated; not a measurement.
{"formula": "Ca2ZrRuO6", "space_group": "P2_1/c", "property": "orbital make-up of the electronic states", "method": {"name": "r²SCAN, with Löwdin's projections of the states", "program": "our DFT code", "known_error": "In our tests on 61 crystals, our DFT code and VASP agreed within 0.05 eV on a centre and 1 point on a share nine times in ten, but another choice of orbitals often changes a share by 10 to 60% of itself, and typically moves a centre by 0.1 eV, or by 0.3 for an early metal's d and 0.7 for a metal's p."}, "notes": ["Our DFT code projects the states on free atoms' orbitals, made orthogonal by Löwdin's method, and our own script averages over energy, so counts and shares are approximate.", "A shell's centre is the mean energy of the middle 80% of its filled states, over all its element's atoms, and its marks are the means around their 10% and 90% points. Its count includes its share of the bonds, so a formally empty shell has one too.", "What a shell has below the lowest energy that is counted, as in the 2s bands of N, O and F, is left out, so its count can be short.", "Energies are from the Fermi level, and states are counted down to −12 eV. A shell may have gaps between its marks, so its centre is a mean and needn't be a level. Weight in a distant band can pull a mark far out, and the centre too.", "Densities of states are of both spins, and are converged to about 5%, except beside narrow peaks and in dips. Those at the Fermi level are averaged over about 0.1 eV, so beside a steep edge they take in its tail.", "The rest of the states lies in shells that aren't named, such as most elements' outer s, or in no orbital, as between the atoms. Most metals' empty p shells aren't projected on, so their neighbours' counts and shares take in part of that weight.", "The empty d shell of Ca is projected on for the shares, and not for the counts.", "The d shell of Ca is wide enough to take in part of the neighbours' states, so its weight at the Fermi level can be too high.", "The remaining notes are on the crystal's structure and ground state.", "Without a U, r²SCAN can turn an insulating oxide or halide with moments into a metal.", "r²SCAN can give a metal moments that are too large, or that the real one lacks, and can choose the wrong order."], "caution": "The crystal's structure or ground state is in some doubt; see the notes after the results.", "structure": {"cell": {"a": 5.487, "b": 5.652, "c": 9.482, "beta": 124.36}, "sites": [["Ca", "4e", 0.2682, 0.0554, 0.7527], ["Zr", "2a", 0, 0, 0], ["Ru", "2d", 0.5, 0, 0.5], ["O", "4e", 0.1595, 0.029, 0.2572], ["O", "4e", 0.2564, 0.6982, 0.0492], ["O", "4e", 0.3543, 0.2066, 0.0509]], "relaxed_in": "r²SCAN", "starting_structure": "a calculated one from the Alexandria database"}, "values": {"filled_shells": {"Zr 4d": {"electrons_per_atom": 1.9, "centre_eV": -5.0, "lower_mark_eV": -6.7, "upper_mark_eV": -2.6}, "Ru 4d": {"electrons_per_atom": 5.8, "centre_eV": -4.08, "lower_mark_eV": -6.7, "upper_mark_eV": -0.4}, "O 2p": {"electrons_per_atom": 5.1, "centre_eV": -4.15, "lower_mark_eV": -6.3, "upper_mark_eV": -2.5}}, "states_at_the_fermi_level_per_eV_per_atom": 0.1, "mean_states_per_eV_per_atom_in_ranges_from_the_fermi_level": {"−1.5 to 0 eV": 0.22, "−0.3 to 0 eV": 0.25, "0 to 0.3 eV": 0.06, "0 to 1.5 eV": 0.13}, "shares_at_the_fermi_level_percent": {"Ru 4d": 65, "O 2p": 27, "Zr 4d": 4, "Ca 3d": 2, "the rest": 2}, "states_at_the_fermi_level_per_eV_per_atom_of_its_element": {"Ca 3d": 0.008, "Zr 4d": 0.036, "Ru 4d": 0.67, "O 2p": 0.047}}, "ground_state": {"method": "r²SCAN", "program": "our DFT code", "energy_above_hull_meV_per_atom": 21, "magnetic_order": "ferromagnetic"}, "notes_on_the_results": {"notes": ["Within 1.5 eV of the Fermi level the density of states, per eV and atom and averaged over about 0.1 eV, is highest (0.55) at +0.50 eV. It stays above half of that from +0.38 to +0.72 eV. Within 1.5 eV of the Fermi level it is lowest (0.000) at +1.25 eV.", "The remaining notes are on the crystal's structure and ground state.", "The ground state leaves out spin–orbit coupling, which is strong on Ru, and can change or remove the moments, and with them the order and any gap."]}, "run_times": {"this_property": ["Our DFT code, r²SCAN single point with density of states, 2 runs (20 atoms, 245 k-points, 1,296-point k-mesh for the density of states, spin-polarised): 2.5 to 2.9 min each on 16 vCPUs (AMD EPYC).", "Of these, the runs added for the analysis of the shells (methods run: r²SCAN) used 46 vCPU-minutes.", "Of these, the runs added for the analysis of the Fermi level (methods run: r²SCAN) used 40 vCPU-minutes.", "A calculation may also rest on runs that weren't added for it."]}}